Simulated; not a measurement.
{"formula": "Ge(SeO3)2", "space_group": "P2_1/c", "property": "point defect", "of": {"defect": "Ge vacancy"}, "method": {"name": "r²SCAN supercell at one k-point, searched from several starting structures in PBEsol, corrected for its size, and set against HSE06's band edges", "program": "VASP 6.6.1, with our DFT code for the band edges and the permittivity, and pydefect 0.10.1 for the correction", "known_error": "This sort of defect wasn't checked systematically, but donors' levels deeper than 0.1 eV were 0.4 eV from measured ones on average, and anion vacancies' 0.6 eV, and localised holes were up to 0.8 eV too deep; formation energies were 0.5 eV off for Schottky and Frenkel pairs, nearly all in halides, and a like calculation of neutral oxygen vacancies was 0.8 eV off."}, "notes": ["Charges from +4 to −4 were calculated, in a supercell of 72 atoms whose images lie 10.1 Å apart. There, at one mean-value k-point, away from Γ, VASP relaxed 78 defect structures with PBEsol, and then, with r²SCAN, the best at each charge that the defect held. A relaxation stops, often at its first step in the second functional, once it is predicted to gain under 4 meV more in the first or 8 meV in the second, and that gain is counted. One that runs out of steps may have up to 50 meV left. The size correction (after Kumagai and Oba) uses a static permittivity of 6.4 to 8.9 by axis.", "The remaining notes are on the crystal's structure and ground state.", "The gap in r²SCAN is typically 20 to 30% too narrow, by our tests."], "caution": "Some of these results are doubtful; see the notes after them.", "values": {"host_band_gap_eV": 5.83, "stable_charges": [4, 3, 2, 1, 0, -2, -3, -4], "transition_levels": [{"charges": "+4/+3", "above_valence_band_eV": 0.04, "below_conduction_band_eV": 5.79}, {"charges": "+3/+2", "above_valence_band_eV": 0.17, "below_conduction_band_eV": 5.66}, {"charges": "+2/+1", "above_valence_band_eV": 0.82, "below_conduction_band_eV": 5.01}, {"charges": "+1/0", "above_valence_band_eV": 1.39, "below_conduction_band_eV": 4.44}, {"charges": "0/-2", "above_valence_band_eV": 2.47, "below_conduction_band_eV": 3.36}, {"charges": "-2/-3", "above_valence_band_eV": null, "below_conduction_band_eV": null}, {"charges": "-3/-4", "above_valence_band_eV": 3.81, "below_conduction_band_eV": 2.02, "kind": "hole localised at the defect"}], "formation_energy_with_fermi_level_at_valence_band_top_eV": {"+4": 3.91, "+3": 3.94, "+2": 4.11, "+1": 4.92, "0": 6.32, "-1": 8.97, "-2": 11.25, "-3": 14.06, "-4": 17.87}, "formation_energy_with_fermi_level_in_mid_gap_eV": 5.32, "growth_for_these_energies": {"favours_the_defect": "most", "chemical_potentials_from_elements_at_0_K_eV": {"Ge": -3.51}, "in_equilibrium_with": ["O₂ gas at 1000 K and 1 bar", "elemental Se"]}, "opposite_growth": {"chemical_potentials_from_elements_at_0_K_eV": {"Ge": -3.12}, "in_equilibrium_with": ["elemental Se", "solid GeO₂ from the Materials Project"], "adds_to_formation_energy_eV": 0.39}, "unpaired_electrons": {"+4": 2, "+3": 1, "+2": 0, "+1": 1, "0": 0, "-2": 0, "-3": 1, "-4": 0}, "capture_of_a_carrier": {"charge_before": 0, "captures": "electron", "zero_phonon_line_eV": 3.17, "relaxation_energy_eV": 2.49, "mean_phonon_energy_meV": null, "huang_rhys_factor": null, "classical_barrier_to_nonradiative_capture_eV": null, "emission_peak_if_radiative_eV": null, "emission_width_at_300_K_eV": null}}, "structure": {"cell": {"a": 5.067, "b": 6.879, "c": 8.83, "beta": 124.1}, "sites": [["Ge", "2a", 0, 0, 0], ["Se", "4e", 0.3106, 0.1727, 0.7964], ["O", "4e", 0.1951, 0.0891, 0.242], ["O", "4e", 0.2882, 0.7128, 0.5872], ["O", "4e", 0.2839, 0.1604, 0.9828]], "relaxed_in": "r²SCAN", "starting_structure": "a calculated one from the Materials Project"}, "ground_state": {"method": "r²SCAN", "program": "our DFT code", "energy_above_hull_meV_per_atom": 0, "magnetic_order": "none"}, "notes_on_the_results": {"notes": ["Aligned by the mean electrostatic potential, HSE06's valence-band top lies 0.70 eV below r²SCAN's, and its conduction-band bottom 0.43 eV above r²SCAN's, whose gap is 4.70 eV with the supercell's settings. Unless it is said below, a deep level stays put while those edges move, so its depth changes by that edge's shift.", "The level (0/−2) takes more than one electron at once (negative U), and there the charge −1 lies 0.19 eV higher. The level (−2/−3) isn't settled, since if the localised hole comes out too deep, it comes out too near the valence band. The crossing (−2/−4) doesn't depend on that, and lies 3.31 eV above the valence-band top. At the level (−3/−4) the hole is localised on a single O (one with 1 Se neighbour). Its energy is taken from the orbital that it empties, in the distorted cell with that orbital filled, since r²SCAN would spread it out, and moves with the valence-band top from r²SCAN to HSE06.", "At a charge of −4, its 6 nearest O (at first 1.89 Å away) move by 0.3 to 0.5 Å outwards. At a charge of −2, one O atom nearby moves 1.0 Å, and then has 1 O at 1.42 Å, while 2 other O atoms move 0.7 to 0.8 Å. At a charge of 0, one O atom nearby moves 1.8 Å away from the site, and then has 1 Se at 1.70 Å, while 2 other O atoms move 1.0 to 1.1 Å, and two O have formed a bond of 1.44 Å. At a charge of +1, with one unpaired electron and 87% of the atoms' spin on two O, one O atom nearby moves 1.8 Å away from the site, and then has 2 Se at 1.70 to 2.06 Å, while 2 other O atoms move 1.1 to 1.2 Å, and two O have formed a bond of 1.44 Å. At a charge of +2, one O atom nearby moves 1.6 Å, and then has 2 O at 1.41 to 1.46 Å, while one other O atom moves 1.5 Å. At a charge of −3 the defect has the localised hole. 65% of its orbital is on one O, with 26% on another O nearby. The first O's bond to Se, of 1.63 Å, lengthens by 0.07 Å.", "At a charge of 0 the defect can capture an electron from the conduction-band bottom, which frees 3.17 eV. The atoms then rearrange, by 18.4 amu^½ Å in mass-weighted distance, and give 2.49 eV to phonons, so the emission peaks at 0.68 eV. Of that relaxation, 0.31 eV is the correction for the cell's size, mostly for the ions' polarisation beyond it. The motion and its forces are only those within the cell. An atom moves by 1.5 Å or more, so that distance is too long if a like site lies nearer. By the forces that set off that motion, the phonons' mean energy is 34 meV, and so the Huang–Rhys factor is 73. That makes the band 0.69 eV wide at half its height in the cold, and 0.90 eV at 300 K. The two states' parabolas cross 0.05 eV up, which is the classical barrier to capture without light. Any error in HSE06's gap passes into these energies. This capture is at the level (0/−1), 2.66 eV above the valence-band top and 3.17 eV below the conduction-band bottom. That isn't among the levels above, since the state at a charge of −1 misses being stable by 0.19 eV where it comes nearest. In that state, with one unpaired electron and 58% of the atoms' spin on four O, one O atom nearby moves 1.0 Å, and then has 1 O at 1.41 Å, while 3 other O atoms move 0.5 to 0.9 Å. One pair of parabolas doesn't describe so long a move, so the phonons' energy, the Huang–Rhys factor and the barrier can't be trusted. By these energies so much of what the capture frees goes to phonons that it would hardly give light, so its peak and width are only for information. The electron is taken from its band's edge, though by this method it first traps itself in this crystal, by 0.71 eV, which would lower the zero-phonon line by as much. In our tests in GaN, this method's emission peaks were 0.15 to 0.9 eV too low.", "At a charge of +4 at least one starting structure didn't settle, or rearranged the whole cell, and is left out. At a charge of −2 or above, the vacancy's holes can bond the anions around it in many ways. So further starting structures brought those anions together, or moved one towards the empty site. The most promising new structures, if any, were also relaxed in r²SCAN, and count where it finds them clearly lower. A still lower one isn't ruled out. That near the valence-band top, and at so high a charge, (+4/+3) and (+3/+2) may not lie in the gap at all, given the error of the correction for the cell's size.", "By this method a hole also traps itself in the perfect crystal, by 0.59 eV, so no more than the rest of its depth binds it to the defect.", "These numbers aren't settled, and are only for information. Counted from the valence-band top, the runs put the level (−2/−3) at 2.81 eV.", "O₂ is taken as no richer than at 1000 K and 1 bar, and all else is at 0 K. With the Fermi level less than 1.36 eV below the conduction-band bottom its energy is below zero, so it would form until it had pushed the Fermi level back.", "The size correction reaches 4.7 eV, so the energy at a charge of +4 and −4 is less sure. The level (+4/+3) lies inside r²SCAN's own valence band, and would leave the gap if it moved with that edge to HSE06's. The level (+3/+2) lies inside r²SCAN's own valence band, and would leave the gap if it moved with that edge to HSE06's. By this method, the last hole at a charge of +4 and +3 is bound hardly more deeply, if at all, than one that traps itself in the perfect crystal, which gains 0.59 eV with its self-interaction avoided. So it may belong or pass to the host, and those charges may not be stable. The charge +3 is stable by only 0.06 eV, which is within this method's error, so it may not be stable at all. Its structure at a charge of +4 and +3 isn't described here, and may differ by bonds that are broken or made. Only the nearest neighbours are listed, so longer bonds may be left out. HSE06 often makes so wide a gap too narrow, by a few tenths of an eV or, in the widest, by over 2 eV, so levels may lie further from one edge or both than is given, and one just inside the true gap may be missed. The edges' error also passes into the formation energies of charged states, and of those with a shallow or localised carrier."]}, "run_times": {"this_property": ["Our DFT code, r²SCAN single point (18 atoms, 40 k-points): 8 s on 4 vCPUs (AMD EPYC).", "Our DFT code, HSE06 single point with band energies (18 atoms, 24 k-points, bands at 5 k-points): 74 s on 16 vCPUs (AMD EPYC).", "Our DFT code, r²SCAN single point with band energies (18 atoms, 72 k-points, bands at 4 k-points): 12 s on 4 vCPUs (AMD EPYC).", "Our DFT code, r²SCAN DFPT Γ-point phonons, permittivity and Born charges with their ground state (18 atoms, 40 k-points, further k-points of its own for the field's response): 30 s on 16 vCPUs (AMD EPYC).", "pydefect, finite-size charge corrections, 86 runs: 2 to 5 s each on 4 vCPUs, summing to 3.9 min.", "Its runs, timed or not, include those on the perfect crystal, and any on an element, but not those behind its hull of competing phases."]}}